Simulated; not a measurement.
{"formula": "YbAsO4", "space_group": "I4_1/amd", "property": "electric field gradients and quadrupole couplings", "method": {"name": "r²SCAN", "program": "dft", "known_error": "In our tests on 74 crystals, none a known magnet or with a U, 83 quadrupole couplings lay typically 10% from the measured ones, but small ones can be far off, and in four salts with nearly degenerate d orbitals Fe's Mössbauer splittings were mostly 1.6 to 3 times too large."}, "notes": ["The gradients are for atoms at rest. Vzz is the tensor's principal value of largest size. A coupling is the size of eQVzz/h, for the isotope's tabulated quadrupole moment Q (Stone, IAEA, INDC(NDS)-0833, 2021).", "Spin–orbit coupling is left out, which can move the gradients at and beside Yb. In our tests it moved some heavy elements' by next to nothing, and Bi's in Bi₂Se₃ by over half.", "The gradients are those of the magnetic state, whose order, uneven filling of the orbitals or slight distortion can give a site a gradient or an asymmetry that the structure's symmetry forbids. Where it makes a site's atoms differ, the largest is given. An NQR line leaves out the hyperfine field of that order, which would split it.", "The remaining notes are on the crystal's structure and ground state.", "r²SCAN binds trivalent Yb too weakly, by about 0.6 eV for each Yb atom beyond its usual error, and divalent YbCl₂ by 0.4, in our tests against measurement. It also puts Yb's filled 4f levels too high, which narrows the gap of a compound of divalent Yb or closes it.", "Beside the open 4f shell of trivalent Ce, Eu or Yb, the gap in r²SCAN usually opens at the 4f levels, and was 4 to 8 times too narrow in our tests on five oxides.", "With spin–orbit coupling a gap in r²SCAN is usually too narrow, so it needn't be nearer the real one than the gap without.", "r²SCAN can choose the wrong magnetic order, or give one to a crystal that really has none."], "caution": "The crystal's structure or ground state is in some doubt; see the notes after the results.", "values": {"sites": {"Yb": {"Vzz_1e21_V_per_m2": null}, "As": {"Vzz_1e21_V_per_m2": -3.64, "asymmetry": 0.13, "Vzz_axis": "along c", "isotope": "75As", "quadrupole_coupling_size_MHz": 27.4, "highest_NQR_line_MHz": 13.7}, "O": {"Vzz_1e21_V_per_m2": 12.8, "asymmetry": 0.12, "isotope": "17O", "quadrupole_coupling_size_MHz": 7.93, "highest_NQR_line_MHz": 2.37}}}, "structure": {"origin_choice": 2, "cell": {"a": 6.985, "c": 6.245}, "sites": [["Yb", "4a", 0, 0.75, 0.125], ["As", "4b", 0, 0.25, 0.375], ["O", "16h", 0, 0.0676, 0.198]], "relaxed_in": "r²SCAN", "starting_structure": "a measured one from the Crystallography Open Database"}, "ground_state": {"method": "r²SCAN", "program": "dft", "energy_above_hull_meV_per_atom": 0, "magnetic_order": "antiferromagnetic", "kind_of_order_is_decided_in_this_method": false}, "notes_on_the_results": {"notes": ["In 10²¹ V/m², Vzz comes out as +1.64 (asymmetry 0.68) at Yb. That isn't given as a value, since the f shell may be partly filled, and this calculation can't be relied on for which of its orbitals are filled.", "By Löwdin's projections, As's p orbital along the axis of Vzz holds 0.65 electrons, and the two across it 0.66 each on average. These counts move charge from anions to cations, so they compare only between sites with like neighbours, and to about 0.03 electron. In our tests an imbalance of under 0.2 electron followed the gradient poorly.", "The remaining notes are on the crystal's structure and ground state.", "The magnetic order is undecided, since the states that were compared may fill their orbitals differently."]}, "run_times": {"this_property": ["r²SCAN single point with electric field gradients (24 atoms, 128 k-points, spin-polarised): 3.1 min on 16 vCPUs (AMD EPYC).", "r²SCAN single point (24 atoms, 128 k-points, spin-polarised): 4.3 min on 16 vCPUs (AMD EPYC).", "Together these used 2.0 vCPU-hours."]}}